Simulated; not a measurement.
{"formula": "SrZnGa", "space_group": "P-6m2", "property": "relaxed structure and formation energy", "method": {"name": "r²SCAN", "program": "dft", "known_error": "On alloys and other crystals with few anions or none in our tests, it missed measured formation enthalpies by 0.05 eV per atom and volumes by 1.5% on average. Its competing phases and elements may have used any of our builds. Put on one zero, their energies agreed within 0.13 meV per atom in nine of ten, but about one magnetic run in fifty ended in another state."}, "notes": ["A learned potential took the relaxation's first steps, and DFT finished it. No distortion of lower symmetry was looked for, except any that an order of spins or orbitals brings, so the crystal may be unstable against one.", "The hull is built from a list of measured and predicted phases of these elements, in the same method. Most of those were relaxed by a learned potential and then loosely by DFT, which in a few left the potential's cell as it was.", "The states at the Fermi level are averaged over about 0.1 eV.", "The formation energy is relative to fcc Sr (ferromagnetic in r²SCAN, unlike the real metal; the moments lower that metal by about 8 meV per Sr atom), hcp Zn and α-Ga."], "structure": {"cell": {"a": 4.513, "c": 4.235}, "sites": [["Sr", "1a", 0, 0, 0], ["Zn", "1d", "1/3", "2/3", 0.5], ["Ga", "1f", "2/3", "1/3", 0.5]], "relaxed_in": "r²SCAN", "before_relaxation": {"source": "a calculated one from the Alexandria database", "space_group": "P-6m2", "cell": {"a": 4.573, "c": 4.215}, "sites": [["Sr", "1a", 0, 0, 0], ["Zn", "1d", "1/3", "2/3", 0.5], ["Ga", "1f", "2/3", "1/3", 0.5]]}}, "values": {"formation_energy_eV_per_atom": -0.412, "energy_above_hull_meV_per_atom": 14, "cohesive_energy_eV_per_atom": 2.45, "band_gap_eV": 0.0, "states_at_fermi_level_per_eV_per_atom": 0.6, "unenhanced_sommerfeld_coefficient_mJ_per_K2_per_mol_of_atoms": 1.4, "density_g_per_cm3": 4.95, "volume_Å3_per_atom": 24.9, "magnetic_order": "none", "dimensions_of_bonding": 3, "is_polar": false, "nearest_neighbours_Å": {"Zn–Ga": 2.61, "Sr–Zn": 3.36}, "neighbours": {"Sr": "6 Zn at 3.36 Å and 6 Ga at 3.36 Å", "Zn": "3 Ga at 2.61 Å and 6 Sr at 3.36 Å", "Ga": "3 Zn at 2.61 Å and 6 Sr at 3.36 Å"}, "lowest_mixture_of_other_formulas": [{"formula": "Sr2Zn3Ga", "space_group": "Cm", "share_of_atoms": 0.667, "formation_energy_eV_per_atom": -0.337, "structure_is_by_analogy": true}, {"formula": "SrGa2", "space_group": "P6/mmm", "share_of_atoms": 0.333, "formation_energy_eV_per_atom": -0.602, "structure_is_from": "the Materials Project"}], "energy_above_that_mixture_meV_per_atom": 13}, "notes_on_the_results": {"notes": ["The crystal lies 14 meV per atom above another structure of this formula, one from OQMD in space group Imm2. That structure has a formation energy of −0.426 eV per atom and 23.5 Å³ per atom, and is listed with 6 atoms in its primitive cell. On its own mesh of k-points, that structure's gap is zero in r²SCAN.", "No lower state came from starting with parallel spins."]}, "run_times": {"relaxation_and_ground_state": ["The learned potential PET-MAD, first guess at the structure, which DFT may not use (3 atoms): 12 s on 4 vCPUs (AMD EPYC).", "r²SCAN single point, 4 runs (3 atoms): from 9 s (576 k-points, light settings) to 14 s (576 k-points, spin-polarised, light settings) on 4 vCPUs (Intel Xeon), summing to 50 s.", "r²SCAN relaxation (3 atoms, 576 k-points, 6 steps): 19 s on 4 vCPUs (Intel Xeon).", "r²SCAN relaxation (3 atoms, 3,600 k-points, 8 steps): 30 s on 16 vCPUs (Intel Xeon).", "r²SCAN single point with band energies (3 atoms, 9×9×9 k-mesh, bands at 255 k-points): 18 s on 4 vCPUs (Intel Xeon).", "Together these used 15 vCPU-minutes."]}}